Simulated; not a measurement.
{"formula": "C12H19N3O4", "space_group": "Pc", "property": "orbital make-up of the electronic states", "method": {"name": "r²SCAN+rVV10, with Löwdin's projections of the states", "program": "our DFT code", "known_error": "In our tests on 61 crystals, our DFT code and VASP agreed within 0.05 eV on a centre and 1 point on a share nine times in ten, but another choice of orbitals often changes a share by 10 to 60% of itself, and typically moves a centre by 0.1 eV, or by 0.3 for an early metal's d and 0.7 for a metal's p."}, "notes": ["Our DFT code projects the states on free atoms' orbitals, made orthogonal by Löwdin's method, and our own script averages over energy, so counts and shares are approximate.", "A shell's centre is the mean energy of the middle 80% of its filled states, over all its element's atoms, and its marks are the means around their 10% and 90% points. Its count includes its share of the bonds, so a formally empty shell has one too.", "Energies are from the valence-band top, and states are counted down to −12 eV. A shell may have gaps between its marks, so its centre is a mean and needn't be a level. Weight in a distant band can pull a mark far out, and the centre too.", "The shares of the highest filled and the lowest empty state are means over any states that are degenerate with them. Those within 0.3 eV can differ, since a flatter band nearby can outweigh that state.", "The rest of the states lies in shells that aren't named, such as most elements' outer s, or in no orbital, as between the atoms.", "The remaining notes are on the crystal's structure and ground state.", "In a crystal of molecules, the gap in r²SCAN+rVV10 was typically 35 to 45% narrower than by G₀W₀ in our tests."], "caution": "Some of these results are doubtful; see the notes after them.", "values": {"filled_shells": {"C 2p": {"electrons_per_atom": 2.8, "centre_eV": -5.36, "lower_mark_eV": -9.3, "upper_mark_eV": -2.1}, "H 1s": {"electrons_per_atom": 0.6, "centre_eV": -6.04, "lower_mark_eV": -10.2, "upper_mark_eV": -3.2}, "O 2p": {"electrons_per_atom": 4.6, "centre_eV": -3.71, "lower_mark_eV": -8.4, "upper_mark_eV": -1.5}, "N 2p": {"electrons_per_atom": 3.2, "centre_eV": -7.13, "lower_mark_eV": -9.8, "upper_mark_eV": -2.0}}, "shares_within_0.3_eV_of_the_valence_band_top_percent": {"C 2p": 50, "N 2p": 35, "O 2p": 11, "H 1s": 2, "the rest": 2}, "shares_within_0.3_eV_of_the_conduction_band_bottom_percent": {"O 2p": 38, "N 2p": 32, "C 2p": 26, "H 1s": 1, "the rest": 3}, "shares_of_the_highest_filled_state_percent": {"C 2p": 50, "N 2p": 36, "O 2p": 11, "H 1s": 2, "the rest": 2}, "shares_of_the_lowest_empty_state_percent": {"O 2p": 37, "N 2p": 31, "C 2p": 27, "H 1s": 1, "the rest": 3}}, "structure": {"cell": {"a": 4.715, "b": 12.464, "c": 11.231, "beta": 99.24}, "sites": [["C", "2a", 0, 0.0131, 0], ["C", "2a", 0.0724, 0.2266, 0.9379], ["C", "2a", 0.1666, 0.0399, 0.9121], ["C", "2a", 0.1453, 0.4643, 0.6022], ["C", "2a", 0.2055, 0.1474, 0.8827], ["C", "2a", 0.3059, 0.3677, 0.565], ["C", "2a", 0.5303, 0.3196, 0.663], ["C", "2a", 0.5796, 0.2708, 0.165], ["C", "2a", 0.6361, 0.2112, 0.6258], ["C", "2a", 0.7123, 0.3018, 0.2925], ["C", "2a", 0.8705, 0.0922, 0.0577], ["C", "2a", 0.8997, 0.2014, 0.0267], ["H", "2a", 0.0985, 0.3102, 0.9146], ["H", "2a", 0.1461, 0.3069, 0.5301], ["H", "2a", 0.3391, 0.1657, 0.8157], ["H", "2a", 0.4382, 0.3122, 0.746], ["H", "2a", 0.391, 0.3212, 0.137], ["H", "2a", 0.4052, 0.3928, 0.4876], ["H", "2a", 0.461, 0.1529, 0.6095], ["H", "2a", 0.5032, 0.1885, 0.1666], ["H", "2a", 0.5609, 0.2814, 0.3526], ["H", "2a", 0.5868, 0.4609, 0.267], ["H", "2a", 0.7113, 0.375, 0.684], ["H", "2a", 0.8017, 0.1782, 0.6951], ["H", "2a", 0.7467, 0.0696, 0.1271], ["H", "2a", 0.7244, 0.2182, 0.5419], ["H", "2a", 0.8184, 0.359, 0.0538], ["H", "2a", 0.8363, 0.4435, 0.3918], ["H", "2a", 0.9122, 0.2583, 0.3213], ["H", "2a", 0.9384, 0.4409, 0.2555], ["H", "2a", 0.9756, 0.0702, 0.5227], ["O", "2a", 0.2272, 0.4942, 0.2047], ["O", "2a", 0.2465, 0.1372, 0.3733], ["O", "2a", 0.4568, 0.0162, 0.2787], ["O", "2a", 0.9326, 0.4989, 0.5293], ["N", "2a", 0.297, 0.0419, 0.3514], ["N", "2a", 0.7717, 0.4189, 0.302], ["N", "2a", 0.7726, 0.2825, 0.0779]], "relaxed_in": "r²SCAN+rVV10", "starting_structure": "a measured one from the Crystallography Open Database"}, "ground_state": {"method": "r²SCAN+rVV10", "program": "our DFT code", "energy_above_hull_meV_per_atom": 209, "magnetic_order": "none"}, "notes_on_the_results": {"notes": ["What a shell has below the lowest energy that is counted, as in the 2s bands of N, O and F, is left out, so its count can be short. That limit may run through a band here, so the marks and centres of H 1s may depend on it.", "The remaining notes are on the crystal's structure and ground state.", "Its volume ends 5% smaller than in the measured structure from which it began. The calculation leaves out thermal and zero-point expansion."]}, "run_times": {"this_property": ["Our DFT code, r²SCAN+rVV10 single point with density of states (76 atoms, 54 k-points, 300-point k-mesh for the density of states): 2.9 min on 16 vCPUs (AMD EPYC)."]}}